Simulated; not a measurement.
{"formula": "Ba2F5", "space_group": "Ibam", "property": "surface energy and work function", "of": {"face": "(0 1 1)", "terminations": ["half a plane of F, with Ba at 0.61 Å beneath it as cut", "half a plane of F, with Ba at 0.61 Å beneath it as cut"]}, "method": {"name": "r²SCAN on a slab", "program": "dft", "known_error": "In our r²SCAN tests on four faces of Fe and Ni, work functions were 0.25 to 1.0 eV too low, and Fe's mean surface energy matched measurement; other magnets' are untested."}, "notes": ["The slab was started in the crystal's magnetic order, and no other was tried at the face.", "The surface stress is rough: in our test on one face of a metal, it went from 0.8 to 1.9 N/m with the mesh and the thickness.", "The moments are sizes, for each element's outermost atoms, however deep those lie. Each is within a sphere whose radius is about 0.4 of its atom's shortest bond, so a change in that bond at the face changes the value by that alone.", "The cut leaves half of one plane on each side, and a face that ends in a whole plane can have very different values.", "The slab's two sides end in the same planes, but their atoms may lie differently, so its energy and stress are their means, and any pair of numbers has one for each.", "The slab is bare and stoichiometric. A learned potential (PET-OMat) chose its cut and starting positions, from which r²SCAN relaxed it, with its middle held. A reconstruction may have been missed, and no other thickness was tried.", "The remaining notes are on the crystal's structure and ground state.", "r²SCAN can give a metal moments that are too large, or that the real one lacks, and can choose the wrong order."], "caution": "The crystal's structure or ground state is in some doubt; see the notes after the results.", "structure": {"cell": {"a": 6.994, "b": 13.759, "c": 4.93}, "sites": [["Ba", "8j", 0.231, 0.3824, 0], ["F", "4a", 0, 0, 0.25], ["F", "8g", 0, 0.2369, 0.25], ["F", "8j", 0.1428, 0.5748, 0]], "relaxed_in": "r²SCAN", "starting_structure": "a calculated one from the Alexandria database", "slab": {"atoms": 84, "thickness_A": 13.9, "surface_cell": {"a": 8.1, "b": 12.79, "gamma": 99.3}}}, "values": {"mean_surface_energy_J_per_m2": 0.49, "work_function_eV": [6.47, 6.6], "mean_tensile_surface_stress_averaged_over_directions_N_per_m": 0.6, "outer_atoms_move_out_from_slab_middle_A": [{"F": -0.18}, {"F": -0.17}], "moment_within_spheres_of_topmost_atoms_μB": [{"F": 0.53}, {"F": 0.53}], "their_moment_within_spheres_in_the_crystal_μB": [{"F": 0.34}, {"F": 0.34}]}, "ground_state": {"method": "r²SCAN", "program": "dft", "energy_above_hull_meV_per_atom": 19, "magnetic_order": "ferromagnetic", "kind_of_order_is_decided_in_this_method": false}, "notes_on_the_results": {"notes": ["Relaxing forms new F–F bonds of 1.97 Å in place of severed ones.", "The cut breaks 19.6 Ba–F (2.61 to 2.85 Å) bonds per nm², besides 5.9 F–F (2.46 Å) contacts, for the two new faces together.", "Another cut of this face gives 0.47 J/m², as the mean of its two sides.", "The remaining notes are on the crystal's structure and ground state.", "The magnetic order is undecided, since the lowest states are too close to rank with confidence.", "The crystal's carriers and moments are those of holes in its anions' p bands. A functional without exact exchange spreads such holes too far, and so can a hybrid on the same symmetric structure. A real crystal would probably trap them, on single anions or in bonds between two, and not be a magnetic metal."]}, "run_times": {"this_property": ["The learned potential PET-OMat, first guess at the structure, which DFT may not use (14 atoms): 8 s on 4 vCPUs (AMD EPYC).", "The learned potential PET-OMat, screening and relaxations of candidate slabs, 3 runs (at most 96 atoms): from 84 s (1 face) to 5.0 min (13 faces) on 16 vCPUs (Intel Xeon), summing to 8.3 min.", "r²SCAN relaxation in a fixed cell, 5 runs (spin-polarised, cell with vacuum): from 2.0 min (28 atoms, 48 k-points, 7 steps) to 17 min (84 atoms, 15 k-points, 11 steps) on 16 vCPUs (Intel Xeon), summing to 29 min.", "r²SCAN single point, 10 runs (spin-polarised): from 29 s (14 atoms, 11×11×11 k-mesh) to 15 min (84 atoms, 35 k-points, cell with vacuum) on 16 vCPUs (Intel Xeon), summing to 35 min.", "r²SCAN single point with band energies (42 atoms, 56 k-points, bands at 20 k-points, spin-polarised, cell with vacuum): 7.3 min on 16 vCPUs (Intel Xeon).", "Together these used 21 vCPU-hours.", "These runs were for 5 cuts of its faces together."]}}